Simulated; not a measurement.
{"formula": "LaInO3", "space_group": "P6_3cm", "property": "orbital make-up of the electronic states", "method": {"name": "r²SCAN, with Löwdin's projections of the states", "program": "our DFT code", "known_error": "In our tests on 61 crystals, our DFT code and VASP agreed within 0.05 eV on a centre and 1 point on a share nine times in ten, but another choice of orbitals often changes a share by 10 to 60% of itself, and typically moves a centre by 0.1 eV, or by 0.3 for an early metal's d and 0.7 for a metal's p."}, "notes": ["Our DFT code projects the states on free atoms' orbitals, made orthogonal by Löwdin's method, and our own script averages over energy, so counts and shares are approximate.", "A shell's centre is the mean energy of the middle 80% of its filled states, over all its element's atoms, and its marks are the means around their 10% and 90% points. Its count includes its share of the bonds, so a formally empty shell has one too.", "What a shell has below the lowest energy that is counted, as in the 2s bands of N, O and F, is left out, so its count can be short.", "Energies are from the valence-band top, and states are counted down to −12 eV, or −17 for In 5s. A shell may have gaps between its marks, so its centre is a mean and needn't be a level. Weight in a distant band can pull a mark far out, and the centre too.", "The shares of the highest filled and the lowest empty state are means over any states that are degenerate with them. Those within 0.3 eV can differ, since a flatter band nearby can outweigh that state.", "The rest of the states lies in shells that aren't named, such as most elements' outer s, or in no orbital, as between the atoms. At the lowest empty state it is so large that the named shells are a poor description. Most metals' empty p shells aren't projected on, so their neighbours' counts and shares take in part of that weight.", "The d shell of La is wide enough to take in part of the neighbours' states, so its weight in the filled states can be too high.", "The f shell of La is empty in the free atom, so its count is mixed in from other states, and its weight in the filled states depends much on the projection.", "These states are calculated without spin–orbit coupling, which would split In 5p.", "The remaining notes are on the crystal's structure and ground state.", "The gap in r²SCAN is typically 20 to 30% too narrow, by our tests."], "values": {"filled_shells": {"La 5d": {"electrons_per_atom": 1.1, "centre_eV": -1.79, "lower_mark_eV": -3.4, "upper_mark_eV": -0.6}, "La 4f": {"electrons_per_atom": 0.2, "centre_eV": -0.84, "lower_mark_eV": -2.7, "upper_mark_eV": -0.2}, "In 5s": {"electrons_per_atom": 0.6, "centre_eV": -4.18, "lower_mark_eV": -5.1, "upper_mark_eV": -2.9}, "In 5p": {"electrons_per_atom": 0.7, "centre_eV": -2.31, "lower_mark_eV": -3.5, "upper_mark_eV": -1.0}, "O 2p": {"electrons_per_atom": 4.9, "centre_eV": -1.3, "lower_mark_eV": -3.3, "upper_mark_eV": -0.2}}, "shares_within_0.3_eV_of_the_valence_band_top_percent": {"O 2p": 91, "La 4f": 2, "La 5d": 1, "the rest": 5}, "shares_within_0.3_eV_of_the_conduction_band_bottom_percent": {"In 5s": 38, "O 2p": 20, "In 5p": 2, "La 4f": 1, "La 5d": 1, "the rest": 39}, "shares_of_the_highest_filled_state_percent": {"O 2p": 93, "La 4f": 2, "the rest": 4}, "shares_of_the_lowest_empty_state_percent": {"In 5s": 38, "O 2p": 17, "La 5d": 1, "La 4f": 1, "the rest": 43}}, "structure": {"cell": {"a": 6.61, "c": 12.437}, "sites": [["La", "2a", 0, 0, 0], ["La", "4b", "1/3", "2/3", 0.0302], ["In", "6c", 0.3337, 0, 0.2682], ["O", "2a", 0, 0, 0.2886], ["O", "4b", "1/3", "2/3", 0.2524], ["O", "6c", 0.3136, 0, 0.1012], ["O", "6c", 0.3531, 0, 0.4347]], "relaxed_in": "r²SCAN", "starting_structure": "a calculated one from the Alexandria database"}, "ground_state": {"method": "r²SCAN", "program": "our DFT code", "energy_above_hull_meV_per_atom": 25, "magnetic_order": "none"}, "notes_on_the_results": {"notes": ["The remaining notes are on the crystal's structure and ground state.", "The crystal lies 25 meV per atom above another structure of this formula, a measured one (COD 2013696) in space group Pnma."]}, "run_times": {"this_property": ["Our DFT code, r²SCAN single point with density of states (30 atoms, 75 k-points, 500-point k-mesh for the density of states): 53 s on 16 vCPUs (AMD EPYC)."]}}